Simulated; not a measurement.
{"formula": "Ti6FeS2", "space_group": "P-62m", "property": "electric field gradients and quadrupole couplings", "method": {"name": "r²SCAN", "program": "dft", "known_error": "In our tests on 74 crystals, none a known magnet or with a U, 83 quadrupole couplings lay typically 10% from the measured ones, but small ones can be far off, and in four salts with nearly degenerate d orbitals Fe's Mössbauer splittings were mostly 1.6 to 3 times too large."}, "notes": ["The gradients are for atoms at rest. Vzz is the tensor's principal value of largest size. A coupling is the size of eQVzz/h, for the isotope's tabulated quadrupole moment Q (Stone, IAEA, INDC(NDS)-0833, 2021). A site's number counts its element's sites in the structure's order.", "The gradients are those of the magnetic state, whose order, uneven filling of the orbitals or slight distortion can give a site a gradient or an asymmetry that the structure's symmetry forbids. Where it makes a site's atoms differ, the largest is given. An NQR line leaves out the hyperfine field of that order, which would split it.", "The remaining notes are on the crystal's structure and ground state.", "r²SCAN can give a metal moments that are too large, or that the real one lacks, and can choose the wrong order."], "caution": "Some of these results are doubtful; see the notes after them.", "values": {"sites": {"Ti1": {"Vzz_1e21_V_per_m2": -5.77, "asymmetry": 0.44, "Vzz_axis": "at right angles to c (towards a neighbouring Fe)", "isotope": "49Ti", "quadrupole_coupling_size_MHz": 34.5, "highest_NQR_line_MHz": 7.23}, "Ti2": {"Vzz_1e21_V_per_m2": -3.61, "asymmetry": 0.58, "Vzz_axis": "along c", "isotope": "49Ti", "quadrupole_coupling_size_MHz": 21.6, "highest_NQR_line_MHz": 4.46}, "Fe": {"Vzz_1e21_V_per_m2": 8.57, "asymmetry": 0.0}, "S": {"Vzz_1e21_V_per_m2": -2.44, "asymmetry": 0.0, "isotope": "33S", "quadrupole_coupling_size_MHz": 4.09, "highest_NQR_line_MHz": 2.05}}}, "structure": {"cell": {"a": 6.768, "c": 3.273}, "sites": [["Ti", "3f", 0.4178, 0, 0], ["Ti", "3g", 0.7446, 0, 0.5], ["Fe", "1a", 0, 0, 0], ["S", "2d", "1/3", "2/3", 0.5]], "relaxed_in": "r²SCAN", "starting_structure": "a guess, made by putting other elements into a known structure and scaling its cell"}, "ground_state": {"method": "r²SCAN", "program": "dft", "energy_above_hull_meV_per_atom": 83, "magnetic_order": "ferromagnetic"}, "notes_on_the_results": {"notes": ["At Fe and S, a coarser mesh of k-points may change the gradient by up to a quarter, or by 0.04 × 10²¹ V/m² where it is small."]}, "run_times": {"this_property": ["r²SCAN single point with electric field gradients, 2 runs (9 atoms, spin-polarised): 76 s (1,900 k-points) and 2.4 min (3,600 k-points) on 16 vCPUs (AMD EPYC)."]}}